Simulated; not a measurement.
{"formula": "Pd2Sb", "space_group": "Cmc2_1", "property": "surface energy and work function", "of": {"face": "(1 0 0)", "termination": "Pd2Sb, with Pd2Sb at 1.73 Å beneath it as cut"}, "method": {"name": "r²SCAN on a slab", "program": "our DFT code", "known_error": "In our r²SCAN tests, work functions were 0.2 eV too low on average and up to 0.7 (37 faces of 16 crystals), and five elements' mean surface energies within 21% of measurement; compounds' are untested."}, "notes": ["The surface stress is rough: in our test on one face of a metal, it went from 0.8 to 1.9 N/m with the mesh and the thickness.", "The cut breaks 19.7 Pd–Sb (2.64 to 2.85 Å) and 16.4 Pd–Pd (2.91 to 3.05 Å) bonds per nm², for the two new faces together.", "The slab is bare and stoichiometric. A learned potential (PET-OMat) chose its cut and starting positions, from which r²SCAN relaxed it. A reconstruction may have been missed, and no other thickness was tried.", "The values leave out spin–orbit coupling."], "values": {"surface_energy_J_per_m2": 0.97, "work_function_eV": 4.63, "tensile_surface_stress_averaged_over_directions_N_per_m": -0.2, "outer_atoms_move_out_from_slab_middle_A": {"Pd": {"least": -0.45, "greatest": -0.19}, "Sb": 0.03}}, "structure": {"cell": {"a": 3.459, "b": 17.542, "c": 6.958}, "sites": [["Pd", "4a", 0, 0.0384, 0], ["Pd", "4a", 0, 0.1752, 0.3969], ["Pd", "4a", 0, 0.3298, 0.5506], ["Pd", "4a", 0, 0.4135, 0.1772], ["Sb", "4a", 0, 0.2048, 0.7768], ["Sb", "4a", 0, 0.4426, 0.806]], "relaxed_in": "r²SCAN", "starting_structure": "a calculated one from the Materials Project", "slab": {"atoms": 72, "thickness_A": 10.4, "surface_cell": {"a": 6.96, "b": 17.54, "gamma": 90.0}}}, "ground_state": {"method": "r²SCAN", "program": "our DFT code", "energy_above_hull_meV_per_atom": 0, "magnetic_order": "none"}, "notes_on_the_results": {"notes": ["The remaining notes are on the crystal's structure and ground state.", "An estimate puts this formula's other structure higher. It rests on a stored DFT result in ABINIT's r²SCAN, shifted by a fit to the scale of our DFT code's r²SCAN. Only the shift depends on a structure that a learned potential relaxed."]}, "run_times": {"this_property": ["The learned potential PET-OMat, first guess at the structure, which DFT may not use (12 atoms): 7 s on 4 vCPUs (AMD EPYC).", "The learned potential PET-OMat, screening and relaxations of candidate slabs, 4 runs (at most 112 atoms): from 31 s (1 face) to 5.5 min (15 faces) on 16 vCPUs (AMD EPYC), summing to 7.8 min.", "Our DFT code, r²SCAN relaxation in a fixed cell, 4 runs (cell with vacuum): from 51 s (24 atoms, 66 k-points, 5 steps) to 6.3 min (48 atoms, 24 k-points, 17 steps) on 16 vCPUs (AMD EPYC), summing to 12 min.", "Our DFT code, r²SCAN single point, 7 runs: from 45 s (12 atoms, 1,056 k-points) to 3.0 min (72 atoms, 32 k-points, cell with vacuum) on 16 vCPUs (AMD EPYC), summing to 11 min.", "Together these used 8.4 vCPU-hours.", "These runs were for 4 cuts of its faces together."]}}